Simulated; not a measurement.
{"property": "capture of carriers at a defect's level", "host": "β-Si₃N₄", "formula": "Si3N4", "space_group": "P6_3/m", "defect": "Hf on a site of Si next to a vacancy of N", "symbol": "Hf_Si–v_N", "level": "(-1/-2)", "lies_on": "site 2 of N's 2 kinds (3 Si at a mean 1.74 Å in the crystal)", "method": "Every value is calculated by DFT, and not measured, in our plane-wave PAW DFT code. Each is under its method's name: the screened hybrid HSE06; DD-r²SCAN, which is r²SCAN with a share of 1/ε∞ = 0.248 of unscreened exact exchange; the middle-range hybrid HISS; or plain r²SCAN, whose gap is too narrow. The cell has 168 sites, on r²SCAN's lattice, with one mean-value k-point and smooth cutoffs centred on 480 eV (HSE06 and HISS) and 510 eV (DD-r²SCAN and r²SCAN). Each charge's start came from a search of many sites, shapes and spins in r²SCAN and HSE06, on an earlier build. HSE06 relaxed those starts. To find two states that a downhill path joins, one charge's structure is then given the other charge and relaxed. Each method relaxed both states at those spins, and followed each along the line through the minima, with closed shells kept unpolarised. Lower electronic states were searched for at both minima's structures, and not at the other points. The points take a looser SCF tolerance than the default, which moved a test's energy by under 0.2 meV. Where the carrier leaves its orbital on the defect, the difference of the two curves is extended as a straight line. Levels have Kumagai and Oba's correction (Phys. Rev. B 89, 195205), and count from that method's own band edges. The ions beyond the cell are added, as a second vibration that a point charge displaces, to the relaxation energies, Huang–Rhys factors, light, barriers and cross-sections. Cross-sections follow Alkauskas, Yan and Van de Walle (Phys. Rev. B 90, 075202), on each method's anharmonic curves. All take HSE06's electron–phonon coupling with the bands within 26 meV of the edge, uncorrected for the cell's charge, and a point charge's Sommerfeld factor at HSE06's harmonic mean mass. That analysis is by our own code. There is no spin–orbit coupling, dispersion term, vibrational entropy or narrowing of the gap by vibrations.", "lab_check": {"result": "This kind missed most of the marks that were set before it was compared with measurements. Only its levels passed. The figures are HSE06's, mostly for Si, Ge and GaN, and no gate oxide or silicon nitride was checked.", "levels": "Passed in HSE06 and DD-r²SCAN, and missed in the other two. 55 of 57 were found, and missed by 0.13 eV on average (10% of the gap), and by up to 0.67. DD-r²SCAN's missed by 0.13, HISS's by 0.18 and r²SCAN's by 0.28. Differences within a host missed by 0.14 eV, which is 90% of their mean size, though those over 0.2 eV had the right sign in 93% of pairs. The only three in oxides (Ga₂O₃ and ZnO) were all about 0.4 eV too shallow (34 to 71% of their depth). HSE06's gaps of GaN and AlN are 8% too narrow, and the other hybrids' 5 to 16% too wide. Oxides' gaps may be further off.", "relaxation_energies": "Missed. 20 were too large by 0.17 eV on average (53% of the measured mean), as an offset and not a factor, and the other hybrids' were larger still. In GaN about 0.07 eV of that comes from how the measured ones are defined. Changes within a host were good to 28%, and those over 0.1 eV had the right sign in 96% of pairs. Ten phonon energies were 37% too low, largely as they leave out the ions beyond the cell.", "light": "Missed. All 16 energies were too low, by 0.45 eV on average (17%; DD-r²SCAN's missed by 12% and HISS's by 11%) and by up to 1.3 in ZnO, though changes over 0.2 eV within a host all had the right sign. Ten widths in GaN were within 11% on average, but their order was unreliable.", "cross_sections": "Missed badly. 30 of 44 got a value. The 16 that release under three times their relaxation energy were off by a median factor of 10, and by up to 10⁵. The other 14 were off by a median factor of about 6,000, and by up to 10¹⁰ or more, nearly all too low, as were all 7 at attractive centres.", "barriers": "Missed. The cross-sections' own had a value for only 11, which missed by 0.02 eV on average, or as much as their size. Of the 16 classical barriers on the curves, 8 were under 0.1 eV, and the rest were 0.12 to 2.3 eV. So a high barrier or a small cross-section here doesn't show that the real capture is slow."}, "known_error": "A random sample, of 69 levels of 25 defects, was repeated in HSE06 in a cell about twice as large, at one k-point. In gaps over 2 eV the levels moved by 0.3% of the gap on average, the relaxation energies by 1.5% of their mean and the barriers by 5% of theirs. In narrower gaps those were 1.3%, 7% and 27%, the last mostly in a few cases. Cross-sections typically moved under twofold, but at worst by over 10⁵ (in Ge). By the later, fuller set of those repeats, about one in nine distances between the minima, and one in seven Huang–Rhys factors, moved by 10% or more. Searching 26 crossings in all coordinates changed their barriers by about 20% of their mean, and lowered 5 by over 0.1 eV. In a small cell, VASP's HSE06 repeated 172 sums of the two relaxation energies to 0.3% of their mean in the wider gaps, and to 0.5% in the narrower. In one more it ended in another electronic state, and was 55% higher. A barrier that rests on an extended curve is rough. Searching 61 defects again, with three times the random moves, found a lower state at 7 of their 183 stable charges (4%).", "definitions": "Q is the mass-weighted distance along the straight line from the higher charge's minimum (x = 0) to the lower's (x = 1). A charge's relaxation energy is its energy at the other's structure above its own minimum. Its phonon energy is from the cell's curvature along Q about that minimum, and its Huang–Rhys factor counts the phonons in its relaxation. A barrier on the curves is the least classical energy at which the two states meet, with the carrier at its band's edge. Tunnelling or a crossing off the line can make a real activation energy far lower, and a repulsive centre's field adds to it. Marcus's is (released − λ)²/4λ, for the mean relaxation energy λ, where the two are within twofold. A capture is inverted if it releases more than the final charge's relaxation energy. Light's energies are vertical ones, between the level and that band's edge. They're given where they lie in the gap and both charges keep the carrier on the defect, and don't show that it glows. A width is at half height, for a Gaussian. It takes one vibration along the line for all those in the cell, and so is narrower than they would give wherever soft and stiff ones both take part. A cross-section is for direct capture by many phonons alone, into one final structure, and is the coefficient over √(3kT/m), with the density-of-states mass. It leaves out capture through excited or hydrogen-like states, other vibrations, Auger capture and light, so a real one can be far larger. The carrier is taken to be in its band, though many oxides trap holes by themselves. A host's atom between the sites, with an empty site beside it, has sometimes just swung aside by about 1 Å, with its bonds whole. A small v is a vacancy.", "notes_with_values_in_HSE06_unless_they_name_another_method": ["Some of these results are doubtful; see the notes after them."], "band_gap_eV": {"HSE06": 5.77, "DD-r²SCAN": 6.95, "HISS": 6.62, "r²SCAN": 4.99}, "level_above_valence_band_eV": {"HSE06": 4.57, "DD-r²SCAN": 5.14, "HISS": 5.19, "r²SCAN": 3.91}, "distance_between_the_minima_u½Å": {"HSE06": 1.56, "DD-r²SCAN": 1.53, "HISS": 1.48, "r²SCAN": 1.58}, "longest_move_of_an_atom_Å": {"HSE06": 0.08, "DD-r²SCAN": 0.08, "HISS": 0.08, "r²SCAN": 0.09}, "part_of_each_relaxation_energy_from_ions_beyond_the_cell_eV": 0.21, "states": [{"charge": -1, "net_spin_μB": 0, "structure_in_HSE06": "One Hf lies 0.33 Å from a 4-fold site of Si, with 3 N at 2.01 to 2.06 Å. A 3-fold site of N is empty, 1.41 Å from the Hf.", "relaxation_energy_eV": {"HSE06": 0.67, "DD-r²SCAN": 0.69, "HISS": 0.69, "r²SCAN": 0.66}, "phonon_energy_meV": {"HSE06": 40, "DD-r²SCAN": 42, "HISS": 43, "r²SCAN": 39}, "Huang_Rhys_factor": {"HSE06": 13.0, "DD-r²SCAN": 13.0, "HISS": 13.0, "r²SCAN": 13.0}}, {"charge": -2, "net_spin_μB": 1, "structure_in_HSE06": "One Hf lies 0.34 Å from a 4-fold site of Si, with 3 N at 2.06 to 2.08 Å and 2 Si at 2.62 Å. A 3-fold site of N is empty, 1.41 Å from the Hf.", "relaxation_energy_eV": {"HSE06": 0.65, "DD-r²SCAN": 0.67, "HISS": 0.67, "r²SCAN": 0.65}, "phonon_energy_meV": {"HSE06": 39, "DD-r²SCAN": 41, "HISS": 42, "r²SCAN": 39}, "Huang_Rhys_factor": {"HSE06": 13.0, "DD-r²SCAN": 13.0, "HISS": 13.0, "r²SCAN": 13.0}}], "electron_capture": {"reaction": "Hf_Si–v_N(-1) + e⁻ → Hf_Si–v_N(-2)", "centre": "repulsive", "energy_released_eV": {"HSE06": 1.2, "DD-r²SCAN": 1.81, "HISS": 1.43, "r²SCAN": 1.08}, "barrier_on_the_curves_eV": {"r²SCAN": 0.08}, "Marcus's_barrier_eV": {"HSE06": 0.11, "DD-r²SCAN": 0.47, "HISS": 0.21, "r²SCAN": 0.07}, "emitted_light_eV": {"HSE06": 0.55, "DD-r²SCAN": 1.14, "HISS": 0.76, "r²SCAN": 0.43}, "its_width_at_0_K_eV": {"DD-r²SCAN": 0.5, "HISS": 0.5}, "absorbed_light_that_frees_the_carrier_eV": {"HSE06": 1.86, "DD-r²SCAN": 2.49, "HISS": 2.12, "r²SCAN": 1.74}, "doubts_on_the_cross_section": "With the coupling at Hf_Si–v_N(-1) instead, HSE06 gives 1.5e-19 cm².", "direct_multiphonon_cross_section_at_300_K_cm²": {"HSE06": 1.7e-18, "DD-r²SCAN": 6.1e-21, "HISS": 2.8e-19, "r²SCAN": 3.8e-18}, "its_range_among_the_hybrids_in_decades": 2.4, "in_HSE06": {"coupling_eV_per_u½Å": 0.039, "coupling_taken_at": "Hf_Si–v_N(-2)", "Sommerfeld_factor_at_300_K": 0.0019, "coefficient_at_300_K_cm³_per_s": 2.4e-11, "cross_section_cm²": {"150 K": 1.9e-19, "450 K": 5.5e-18}, "its_activation_energy_near_300_K_eV": 0.08}}, "hole_capture": {"reaction": "Hf_Si–v_N(-2) + h⁺ → Hf_Si–v_N(-1)", "centre": "attractive", "energy_released_eV": {"HSE06": 4.57, "DD-r²SCAN": 5.14, "HISS": 5.19, "r²SCAN": 3.91}, "barrier_on_the_curves_eV": {"HSE06": "over 2.5", "DD-r²SCAN": "over 2.5", "HISS": "over 2.5", "r²SCAN": "over 2.5"}, "Marcus's_barrier_eV": {"HSE06": "over 2.5", "DD-r²SCAN": "over 2.5", "HISS": "over 2.5", "r²SCAN": "over 2.5"}, "emitted_light_eV": {"HSE06": 3.9, "DD-r²SCAN": 4.46, "HISS": 4.51, "r²SCAN": 3.25}, "its_width_at_0_K_eV": {"HSE06": 0.5, "DD-r²SCAN": 0.51, "HISS": 0.51, "r²SCAN": 0.5}, "absorbed_light_that_frees_the_carrier_eV": {"HSE06": 5.22, "DD-r²SCAN": 5.82, "HISS": 5.86, "r²SCAN": 4.55}, "doubts_on_the_cross_section": "In HSE06 the capture releases over three times its relaxation energy, where one vibration gives far too little, and other routes usually take over. An attractive centre often captures much faster through its hydrogen-like states.", "direct_multiphonon_cross_section_at_300_K_cm²": {"HSE06": "under 1e-24", "DD-r²SCAN": "under 1e-24", "HISS": "under 1e-24", "r²SCAN": "under 1e-24"}, "in_HSE06": {"coupling_eV_per_u½Å": 0.018, "coupling_taken_at": "Hf_Si–v_N(-1)", "Sommerfeld_factor_at_300_K": 41.0}}, "agreement_between_methods": {"the_level_lies": {"in the gap's upper half": "HSE06, DD-r²SCAN, HISS and r²SCAN"}, "the_lower_barrier_on_the_curves_is": {"the electron's": "HSE06, DD-r²SCAN, HISS and r²SCAN"}, "the_electron's_capture_is": {"inverted": "HSE06, DD-r²SCAN, HISS and r²SCAN"}, "the_hole's_capture_is": {"inverted": "HSE06, DD-r²SCAN, HISS and r²SCAN"}, "range_of_λ_among_the_hybrids_as_percent_of_its_mean": 3}, "atoms_in_HSE06": {"orbital_that_takes_the_carrier": "By Löwdin's projections at x = 0.5 and one k-point, which can make like atoms differ, it has 60% on Hf1 (mostly d), 6% on Si2 (mostly p) and 6% on Si1 (mostly p), and 1% on the half of the atoms that is furthest from the defect.", "bonds_and_near_distances_that_change_most_Å_from_-1_to_-2": ["Si1–Si2 3.014 → 2.898", "Si2–Hf1 2.687 → 2.619", "Si1–Hf1 2.687 → 2.621", "N1–Hf1 2.006 → 2.062", "Si3–N8 1.711 → 1.756", "Si1–N6 1.770 → 1.797", "Si1–N4 1.782 → 1.809", "Si2–N7 1.770 → 1.797", "Si2–N5 1.783 → 1.809"], "shortest_distances_between_a_vacancy's_neighbours_Å": ["Si–Hf 2.69 → 2.62 (3.05 in the perfect crystal)", "Si–Hf 2.69 → 2.62 (3.05 in the perfect crystal)", "Si–Si 3.01 → 2.90 (2.91 in the perfect crystal)"], "columns": "atom | place at x = 0, in Å from the defect's middle | move to x = 1, in Å | moments at x = 0 and 1, in μB | Bader charges likewise", "nearest_atoms": ["Hf1 | -0.07 0.70 0.00 | -0.08 -0.01 0.00 | 0.00 0.46 | 2.21 1.95", "Si1 | 0.10 -1.52 -1.51 | -0.01 0.04 0.06 | 0.00 0.09 | 1.89 1.75", "Si2 | 0.10 -1.52 1.51 | -0.01 0.04 -0.06 | 0.00 0.09 | 1.89 1.75", "N1 | 1.66 1.73 0.01 | -0.03 0.01 0.00 | 0.00 0.02 | -2.21 -2.28", "N2 | -1.04 1.45 1.65 | 0.02 0.06 0.05 | 0.00 0.01 | -2.24 -2.27", "N3 | -1.05 1.45 -1.65 | 0.02 0.06 -0.05 | 0.00 0.01 | -2.24 -2.27", "N4 | 1.48 -2.65 -1.49 | 0.00 0.01 0.00 | 0.00 0.01 | -2.39 -2.39", "N5 | 1.48 -2.65 1.49 | 0.00 0.01 0.00 | 0.00 0.01 | -2.39 -2.39", "Si3 | 2.98 0.67 0.00 | -0.07 -0.02 0.00 | 0.00 0.06 | 3.19 3.17", "N6 | 0.08 -0.70 -3.08 | 0.00 0.00 0.01 | 0.00 0.00 | -2.41 -2.41", "N7 | 0.08 -0.70 3.08 | 0.00 0.00 -0.01 | 0.00 0.00 | -2.41 -2.41", "N8 | 4.38 1.66 -0.01 | -0.03 0.00 0.00 | 0.00 0.01 | -2.40 -2.40"]}, "curves_in_HSE06": {"columns": "x | Q in u½Å | the cell's energy in eV above its own minimum, of Hf_Si–v_N(-1) | of Hf_Si–v_N(-2). Brackets mark a point that the curve leaves out, as one charge's electrons are changing their state there or before it, and a dash one that wasn't obtained.", "points": ["-2.35 | -3.66 | 2.601 | –", "-1.73 | -2.69 | 1.401 | (3.114)", "-1.13 | -1.76 | 0.601 | 1.970", "-0.55 | -0.86 | 0.141 | 1.058", "0.00 | 0.00 | 0.000 | 0.444", "0.25 | 0.39 | 0.029 | 0.250", "0.50 | 0.78 | 0.115 | 0.111", "0.75 | 1.17 | 0.259 | 0.028", "1.00 | 1.56 | 0.459 | 0.000", "1.56 | 2.42 | 1.109 | 0.141", "2.15 | 3.35 | 2.103 | 0.600", "2.76 | 4.30 | 3.432 | 1.399", "3.41 | 5.30 | 5.160 | 2.597"]}, "host_crystal": {"primitive_cell_Å": ["0.0000 0.0000 -2.9061", "3.8027 -6.5865 0.0000", "-7.6055 0.0000 0.0000"], "supercell_matrix": [[0, 2, 1], [0, 1, -1], [-4, -1, 0]], "nearest_image_Å": 13.2, "means_over_directions_in_r²SCAN": {"optical_permittivity": 4.02, "static_permittivity": 7.75, "mean_longitudinal_optical_phonon_meV": 130}, "masses_of_one_band_and_valley_in_HSE06": {"electron": {"density_of_states": 0.71, "harmonic_mean": 0.47}, "hole": {"density_of_states": 1.0, "harmonic_mean": 0.96}}}, "notes_on_the_results": {"notes_with_values_in_HSE06_unless_they_name_another_method": ["This Hf_Si–v_N(-1) lies 0.23 eV above the lowest that was found at that charge, which lies on site 1 of N's 2 kinds (3 Si at a mean 1.73 Å in the crystal). The level between the two charges' lowest states, which needs a change of site, is at 4.80 eV from the valence band's edge."]}, "run_times": ["HSE06 relaxation and search for lower electronic states in our DFT code, 4 runs (167 atoms): 23 to 38 s each on one H100.", "HSE06 in our DFT code: both charges' relaxations, the points of both curves, and the searches for lower electronic states (167 atoms): 130 s on one H100.", "HSE06 relaxation of the perfect supercell, and band edges in the primitive cell, in our DFT code (168 atoms): 27 s on one H200.", "HSE06 electron–phonon couplings with the band edges in our DFT code (167 atoms): 112 s on one H100.", "DD-r²SCAN in our DFT code: both charges' relaxations, the points of both curves, and the searches for lower electronic states (167 atoms): 203 s on one H100.", "DD-r²SCAN relaxation of the perfect supercell, and band edges in the primitive cell, in our DFT code (168 atoms): 17 s on one H200.", "HISS in our DFT code: both charges' relaxations, the points of both curves, and the searches for lower electronic states (167 atoms): 176 s on one H100.", "HISS relaxation of the perfect supercell, and band edges in the primitive cell, in our DFT code (168 atoms): 37 s on one H200.", "r²SCAN in our DFT code: both charges' relaxations, the points of both curves, and the searches for lower electronic states (167 atoms): 557 s on 32 vCPUs (AMD EPYC 9755).", "r²SCAN relaxation of the perfect supercell, and band edges in the primitive cell, in our DFT code (168 atoms): 12 s on 32 vCPUs (AMD EPYC)."]}